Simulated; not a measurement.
{"compound": "C3H12BN", "formula": "C3H12BN", "g_per_mol": 72.9, "smiles": "[BH3-][N+](C)(C)C", "crystal": "The start is a measured structure (at 150 K, Simon Aldridge et al., 2009, doi:10.1021/ja807545p; COD 4103911). As it's used here, it's in R3m and is made of molecules, with 1 C3H12BN in a primitive cell.", "method": "Plane-wave PAW DFT in VASP 6.6.1, at 520 eV, without spin–orbit coupling. rev-vdW-DF2 relaxed the crystal, with its cell and in its starting symmetry unless a mode at Γ proved clearly unstable, and the free molecule. r²SCAN-D4, r²SCAN+rVV10 and, in all but the dearest crystals, PBE0-D4 are single points on those structures. The compound is taken to stay this crystal and to evaporate whole: melting, other crystal forms, the loss of a ligand and decomposition weren't calculated, so a value doesn't show that it can be sublimed. Each molecule is in a cube that keeps it over 9 Å from its images, with a dipole correction. The crystal's k-mesh is 3×3×3 for its energies, in a primitive cell of 5.5×5.5×5.5 Å. PBE0's exact exchange is cut off at 7 Å in both phases. No larger or smaller molecule was tried in the vapour. Every method shares rev-vdW-DF2's harmonic vibrations. The crystal has no thermal expansion or disorder, which overstates the entropy of sublimation and the pressure. The gas is ideal, with one conformer and any mirror image. Above its melting point the real pressure is the liquid's, which is lower. The vibrations come from finite differences, of 0.015 Å in the gas and 0.015 Å in the crystal, in a cell of 136 atoms at one k-point, with Phonopy and no dipole–dipole correction. Imaginary modes count as real, and none as under 8 cm⁻¹. By our own approximation, each group that can turn has a weak further spring, so that its entropy tends to a free rotor's and doesn't grow without limit.", "known_errors": ["In a check against measurements, rev-vdW-DF2 met our marks for enthalpies and temperatures, but missed our mark for changes between like compounds. They're mostly halides, carbonyls, cyclopentadienyls and β-diketonates, with no amide or alkoxide. Some vibrations, single points and gases' shapes were redone after its first scores.", "On 69 measured crystals the enthalpy's mean error was 13% in rev-vdW-DF2, 13% in r²SCAN-D4, 19% in r²SCAN+rVV10 and 11% in PBE0-D4, with biases of +8%, +3%, +17% and +3%. Part of that is the measurements', as two of one compound differ by 13% on average, in the 39 that have several. In rev-vdW-DF2 the change between 92 like pairs was off by 14 kJ/mol (81% of its mean size), with the right sign in 40 of the 53 changes of 10 kJ/mol or more.", "On 29, the kelvins at which a measured pressure is reached were off by 8%, 12%, 8% and 12%, in that order of methods, and the pressures by a mean 1.0, 1.6, 1.0 and 1.7 powers of ten. For the 16 metal-organics, hypothetical packings included, log10 of the calculated pressure over the measured one averaged +1.2, +1.9, +0.1 and +2.4, and 9 M(acac)3's entropies of sublimation were 12 to 20% too high, which r²SCAN+rVV10's high enthalpies offset.", "Hypothetical packings were off by 24% in 25 enthalpies and 15% in 6 temperatures, in rev-vdW-DF2. The worst temperature, ZrBr4's, was off by -44%.", "A second DFT program, our DFT code, repeated 44 early crystals' static energies on the same structures. It differed by a mean 1.5% in r²SCAN+rVV10, but was always lower in rev-vdW-DF2: by 4 to 7% for compounds with carbon, and by up to 18% for halides.", "In small crystals, 680 eV (six tested) or finer grids (five) moved the static energies by 0.6% at most. Another 3 Å on the least vacuum and the mesh's least repeat (eleven) moved them by up to 0.3%, or 2% in SbI3. A larger cell for the vibrations moved six crystals' entropies by up to 1.6%, and their lowest optical modes by up to 7%, but in 39 whose first cell had forces of over 0.04 eV/Å it moved the entropy by up to 6%, and in 17 of those a low mode by 10 to 58%. ", "For a random 30 early molecules of over 35 atoms, a longer search of the gas's shapes, from another seed, gained at most 0.6 kJ/mol (0.3% of the static energy). "], "spin": {"net_unpaired_electrons": "0", "about": "No other spin of the crystal's own molecule was calculated."}, "sublimation": [{"change": "C3H12BN, crystal → C3H12BN, gas", "static_energy_kJ_per_mol": {"rev-vdW-DF2": 74.3, "r²SCAN-D4": 68.2, "r²SCAN+rVV10": 74.6, "PBE0-D4": 65.4, "range": "9.2 kJ/mol, 13% of their mean size"}, "enthalpy_at_298_K_kJ_per_mol": {"rev-vdW-DF2": 68.6, "r²SCAN-D4": 62.5, "r²SCAN+rVV10": 69.0, "PBE0-D4": 59.8, "range": "9.2 kJ/mol, 14% of their mean size"}, "entropy_at_298_K_and_1_bar_J_per_mol_K": 164, "zero_point_change_kJ_per_mol": -4.1}], "vapour_pressure_over_the_crystal": {"°C": [0, 25, 50, 100], "log10_Pa": {"r²SCAN-D4": [2.6, 3.5, 4.8], "r²SCAN+rVV10": [0.4, 1.5, 2.4, 3.9], "PBE0-D4": [2.1, 3.1, 3.9, 5.2]}, "K_at_which_it_is_133_Pa_(1_Torr)": {"rev-vdW-DF2": 313, "r²SCAN-D4": 285, "r²SCAN+rVV10": 315, "PBE0-D4": 273, "range": "42 K, 14% of their mean size"}}, "parts_of_the_first_static_energy_kJ_per_mol": {"parting_the_rigid_molecules_in_rev-vdW-DF2": 75.3, "their_relaxing_in_the_gas_in_rev-vdW-DF2": -1.0, "the_D4_term_of_r²SCAN-D4": 26.2, "the_D4_term_of_PBE0-D4": 42.8}, "in_rev-vdW-DF2": {"mean_bonds_Å": {"measured": {"B–N": 1.617}, "relaxed_crystal": {"B–N": 1.617}, "gas": {"B–N": 1.64}}, "crystal": {"density_g_per_cm3": 0.901, "short_contacts_between_molecules_Å": {"B···H": 2.95, "C···H": 2.94, "H···H": 2.49}, "lowest_optical_modes_at_Γ_cm-1": "38 108 108 208 302 344 344 354 354 435 435 442", "space_group": "R3m", "hall_symbol": "R 3 -2\"", "cell_Å_and_degrees": [8.937, 8.937, 5.832, 90.0, 90.0, 120.0], "fractional_sites": "N 0.0000 0.0000 0.6433; C 0.9097 0.0903 0.5547; B 0.0000 0.0000 0.9206; H 0.5151 0.2576 0.3150; H 0.9102 0.0898 0.3659; H 0.7763 0.0229 0.6187"}, "gas": {"C3H12BN": {"search": "The learned potential OrbMol-v2 relaxed 16 shaken starts, with any groups turned, and no other isomer tried. DFT relaxed the shape that it has in the crystal's start, and the potential's lowest. They ended within 0.3 kJ/mol.", "dipole_D": 4.94, "symmetry_within_0.3_Å": {"symmetry_number": 3}, "lowest_modes_cm-1": "188 284 284 284 328 328 418 423 423 645 832 891", "structure_Å": "N 0.001 0.001 -0.001; C 1.145 -0.555 -0.770; C 0.519 0.864 1.094; C -0.850 0.816 -0.907; B -0.886 -1.225 0.635; H -0.121 -1.840 1.360; H -1.796 -0.688 1.245; H -1.270 -1.879 -0.320; H 1.748 0.260 -1.202; H 1.757 -1.162 -0.093; H 0.749 -1.197 -1.566; H 1.135 0.248 1.760; H 1.117 1.692 0.679; H -0.334 1.258 1.659; H -1.694 1.211 -0.330; H -0.265 1.644 -1.340; H -1.234 0.166 -1.702"}}}, "run_times": ["r²SCAN single point on a molecule, to choose its spin, in VASP (17 atoms): 76 s on 16 vCPUs (AMD EPYC).", "rev-vdW-DF2 relaxation of a crystal and its cell in VASP (17 atoms): 56 s on 16 vCPUs (AMD EPYC).", "rev-vdW-DF2 force constants of a crystal by finite differences in VASP (136 atoms): 703 s on 16 vCPUs (AMD EPYC).", "phonons and free energies from the force constants, in Phonopy (17 atoms): 3 s on 4 vCPUs (AMD EPYC).", "single points on a crystal, up to r²SCAN+rVV10, in VASP (17 atoms): 32 s on 16 vCPUs (AMD EPYC).", "single points on a crystal, up to PBE0, in VASP (17 atoms): 88 s on 16 vCPUs (AMD EPYC).", "rev-vdW-DF2 single point on a molecule in its crystal's shape, in VASP (17 atoms): 57 s on 16 vCPUs (AMD EPYC).", "a search of a molecule's shapes, with the learned potential OrbMol-v2 (17 atoms): 17 s on 8 vCPUs (AMD EPYC).", "rev-vdW-DF2 relaxation of a molecule in VASP, 2 runs (17 atoms): 121 to 168 s each on 16 vCPUs (AMD EPYC).", "rev-vdW-DF2 force constants of a molecule by finite differences in VASP (17 atoms): 847 s on 16 vCPUs (AMD EPYC).", "single points on a molecule, up to r²SCAN+rVV10, in VASP (17 atoms): 183 s on 16 vCPUs (AMD EPYC).", "single points on a molecule, up to PBE0, in VASP (17 atoms): 105 s on 16 vCPUs (AMD EPYC)."]}